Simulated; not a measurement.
{"formula": "CaSn3", "space_group": "Pm-3m", "property": "Seebeck coefficient against doping and temperature", "of": {"carriers": "holes"}, "method": {"name": "Boltzmann equation at a constant relaxation time, on r²SCAN's bands with spin–orbit coupling", "program": "The DFT code and BoltzTraP2 26.3.1", "known_error": "In our tests on six undoped semimetals at 300 K, it had the wrong sign in four, and missed the measured coefficients by 9 to 177 μV/K. In later tests with the DFT code on ScAs and WSi₂, whose bands overlap by over 1 eV, it had the right signs, and missed their small coefficients by up to 7 μV/K. Our only test on a doped crystal whose bands overlap by over 0.1 eV in r²SCAN was Cu₃SbSe₄, which is really a semiconductor, and there it missed measured coefficients by up to 340 μV/K."}, "notes": ["Each mass is that of one parabolic band with as many holes and the same conductivity or Seebeck coefficient. Those are of the holes alone, and count the undoped crystal's own among them.", "While one sign of carrier conducts, the coefficient depends on how the relaxation time changes with energy, and not on its length. The second set of values has scattering in proportion to the density of states, which in doped crystals missed measurements by more, nearly always falling short, and sometimes had the wrong sign. Among undoped semimetals it had the measured sign in CoSi, NbP, NbAs, TaAs and ScAs, but on r²SCAN's bands not in Fe₂VAl.", "Doping only moves the Fermi level in the static crystal's bands, which is crude at 10²¹ per cm³. Phonon drag and polarons are left out, and whether the crystal can be so doped or so heated isn't calculated.", "The remaining notes are on the crystal's structure and ground state.", "r²SCAN puts grey tin, the reference for Sn, about 0.1 eV per atom too far below white tin, the metal (against the real difference in Mehl et al., arXiv:2010.07168). So a metal's formation energy can be about 0.1 eV too high for each Sn atom, as our fit to measured intermetallics also finds, with a wide scatter. That changes its energy above the hull only where elemental Sn is a competing phase."], "caution": "Some of these results are doubtful; see the notes after them.", "values": {"seebeck_coefficient_microvolt_per_K": null}, "structure": {"cell": {"a": 4.739}, "sites": [["Ca", "1a", 0, 0, 0], ["Sn", "3c", 0, 0.5, 0.5]], "relaxed_in": "r²SCAN", "starting_structure": "a measured one from the Crystallography Open Database"}, "ground_state": {"method": "r²SCAN", "program": "dft", "energy_above_hull_meV_per_atom": 53, "magnetic_order": "none"}, "notes_on_the_results": {"notes": ["The interpolation misses further points by about 24 meV and puts a band edge 55 meV beyond every calculated level, which is more than our check allows. So the figures are only a guide, and aren't counted as this crystal's values.", "The undoped crystal's own electrons and holes change the coefficient by 10 μV/K or more up to 10²¹ per cm³ at 300 K, up to 10²¹ at 600 K and up to 10²¹ at 900 K, and the second set's often at heavier doping and lower temperature too. Those values, of which some even have their sign reversed, hang on the overlap, and on giving electrons and holes the same relaxation time. r²SCAN can close a real gap.", "The bands have an overlap of 2.50 eV, against an overlap of 2.35 eV without spin–orbit coupling. A narrow gap or an overlap can change much with the method, and these results with it.", "Within 0.3 eV of their top, the valence bands have maxima at Γ (one valley).", "BoltzTraP2 interpolated the bands from 670 k-points that symmetry leaves distinct, and misses further points in and around the overlap by about 24 meV.", "If the real crystal has a gap, even HSE06 may leave it too narrow or closed, since the structure was relaxed without one, which can move the bonds that set it.", "The undoped values hang on the overlap, and the coefficient above all on the assumption that electrons and holes have the same relaxation time. At 900 K the two sets disagree even in its sign, so the bands alone don't settle it.", "The highest power factor is sought among the dopings of 10¹⁷ to 10²¹ per cm³ that give the coefficient the carriers' own sign, and leave the Fermi level within 0.5 eV of the overlap. At 600 and 900 K it is still rising at one of those limits. At 300, 600 and 900 K its coefficient is under 100 μV/K in size, so the carriers' own conduction of heat would leave a poor thermoelectric.", "The remaining notes are on the crystal's structure and ground state.", "Learned potentials relaxed some other structures of this formula and put them higher, and DFT didn't calculate them, so one may still be lower."]}, "run_times": {"this_property": ["r²SCAN+SOC single point with band energies (4 atoms, 500 k-points, bands at 28 k-points): 13 s on 4 vCPUs (AMD EPYC).", "r²SCAN+SOC single point with band energies, 3 runs (4 atoms, 500 k-points): from 11 s (bands at 146 k-points) to 21 s (bands at 262 k-points) on 16 vCPUs (AMD EPYC), summing to 50 s.", "BoltzTraP2, band interpolation and Boltzmann transport (4 atoms, 9 bands, 670 irreducible k-points): 22 s on 4 vCPUs (AMD EPYC).", "BoltzTraP2, band interpolation and search for valleys (4 atoms, 9 bands, 670 irreducible k-points): 19 s on 4 vCPUs (AMD EPYC).", "Together these used 17 vCPU-minutes."]}}